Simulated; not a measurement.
{"formula": "CaAs2O6", "space_group": "P-31m", "property": "point defect", "of": {"defect": "O vacancy"}, "method": {"name": "DD-RSH-CAM supercell at one k-point, with the atoms held where r²SCAN left them after a search in PBEsol, and corrected for its size", "program": "VASP 6.6.1, with our DFT code for the band gap and the permittivities, and pydefect 0.10.1 for the correction", "known_error": "Seven anion vacancies' levels were 0.2 eV from measured ones on average."}, "notes": ["Charges from +2 to −2 were calculated, in a supercell of 72 atoms whose images lie 9.7 Å apart. There, at one mean-value k-point, away from Γ, VASP relaxed eleven defect structures with PBEsol, and then, with r²SCAN, the best at each charge that the defect held. A relaxation stops, often at its first step in the second functional, once it is predicted to gain under 4 meV more in the first or 8 meV in the second, and that gain is counted. One that runs out of steps may have up to 50 meV left. The size correction (after Kumagai and Oba) uses a static permittivity of 7.0 to 11.1 by axis.", "In our tests on nine oxides of Zn, Cd or main-group metals, DD-RSH-CAM's gap was always wider than the measured one, by 0.7 eV on average. So this gap may be too wide, and levels may lie nearer one edge or both than is given.", "The remaining notes are on the crystal's structure and ground state.", "The gap in r²SCAN is typically 20 to 30% too narrow, by our tests."], "caution": "Some of these results are doubtful; see the notes after them.", "structure": {"cell": {"a": 4.841, "c": 5.098}, "sites": [["Ca", "1a", 0, 0, 0], ["As", "2d", "1/3", "2/3", 0.5], ["O", "6k", 0.3769, 0, 0.2981]], "relaxed_in": "r²SCAN", "starting_structure": "a calculated one from the Materials Project"}, "values": {"host_band_gap_eV": 7.68, "stable_charges": [2, 0, -1, -2], "transition_levels": [{"charges": "+2/0", "above_valence_band_eV": 4.67, "below_conduction_band_eV": 3.01}, {"charges": "0/-1", "above_valence_band_eV": 6.03, "below_conduction_band_eV": 1.64}, {"charges": "-1/-2", "above_valence_band_eV": 6.37, "below_conduction_band_eV": 1.3}]}, "ground_state": {"method": "r²SCAN", "program": "our DFT code", "energy_above_hull_meV_per_atom": 0, "magnetic_order": "none"}, "notes_on_the_results": {"notes": ["VASP then ran DD-RSH-CAM on five of the defect's structures and on the perfect cell, with the atoms held. Those are the states that were stable in r²SCAN or might become so, and the hybrid hasn't tested any other charge. The valence-band top is the perfect cell's highest level, moved by r²SCAN's step from its k-point to the true top, and the gap of 7.7 eV is DD-RSH-CAM's by our DFT code. DD-RSH-CAM's share of exact exchange falls from 100% at short range to 30% at long range, which is the inverse of the crystal's electronic permittivity, and is half way between at 0.3 Å.", "As the Fermi level rises through the gap, the defect's charge goes from +2 to 0, then −1, then −2. (+2/0) lies 4.67 eV above the valence-band top and 3.01 eV below the conduction-band bottom. It takes more than one electron at once (negative U), and there the charge +1 lies 0.16 eV higher. (0/−1) lies 6.03 eV above the valence-band top and 1.64 eV below the conduction-band bottom. (−1/−2) lies 6.37 eV above the valence-band top and 1.30 eV below the conduction-band bottom.", "Counting from the valence-band top, the study from r²SCAN's energies, in HSE06's gap of 5.7 eV, has (+2/0) at 2.94 eV; (0/−1) at 4.53 eV; (−1/−2) at 4.95 eV. That puts (+2/0) 2.77 eV, (0/−1) 1.18 eV and (−1/−2) 0.76 eV below HSE06's conduction-band bottom.", "At a charge of +2, its 2 nearest As (at first 1.84 Å away) move about 0.3 Å outwards. At a charge of 0, its 2 nearest As (at first 1.84 Å away) move about 0.05 Å inwards. At a charge of −1, with one unpaired electron and 84% of the atoms' spin on two As and five O, its 2 nearest As (at first 1.84 Å away) move about 0.05 Å inwards. At a charge of −2, its 2 nearest As (at first 1.84 Å away) move about 0.05 Å inwards.", "At a charge of +1, DD-RSH-CAM leaves a force of 1.2 eV/Å, net of any in the perfect cell, on an atom of a localised state that misses being stable by 0.16 eV, so that state might gain up to some tenths of an eV by relaxing."]}, "run_times": {"this_property": ["Our DFT code, r²SCAN DFPT permittivity and Born charges with their ground state (9 atoms, 5×5×5 k-mesh, further k-points of its own for the field's response): 15 s on 4 vCPUs (AMD EPYC).", "Our DFT code, RPA@r²SCAN dielectric matrix at one q-point with its ground state (9 atoms, 2×2×2 k-mesh, 929 empty bands, 150 eV screening cutoff): 19 s on 16 vCPUs (AMD EPYC).", "Our DFT code, DD-RSH-CAM single point (9 atoms, 4×4×4 k-mesh): 12 s on 16 vCPUs (AMD EPYC).", "Our DFT code, DD-RSH-CAM's screened stand-in single point with band energies (9 atoms, 4×4×4 k-mesh, bands at 4 k-points): 24 s on 16 vCPUs (AMD EPYC).", "Our DFT code, r²SCAN single point (9 atoms, 5×5×5 k-mesh): 6 s on 4 vCPUs (AMD EPYC).", "Our DFT code, HSE06 single point with band energies (9 atoms, 4×4×4 k-mesh, bands at 4 k-points): 21 s on 16 vCPUs (AMD EPYC).", "Our DFT code, r²SCAN single point with band energies (9 atoms, 6×6×6 k-mesh, bands at 4 k-points): 7 s on 4 vCPUs (AMD EPYC).", "Our DFT code, r²SCAN DFPT Γ-point phonons, permittivity and Born charges with their ground state (9 atoms, 5×5×5 k-mesh, further k-points of its own for the field's response): 11 s on 16 vCPUs (AMD EPYC).", "pydefect, finite-size charge corrections, 17 runs: 2 to 3 s each on 4 vCPUs, summing to 40 s.", "Its runs, timed or not, include those on the perfect crystal, and the semilocal search for the defect's structures."]}}